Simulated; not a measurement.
{"material": "amorphous Co₆₆B₂₂W₁₂", "nominal_atomic_percent": {"B": 22.0, "Co": 66.0, "W": 12.0}, "how_its_cells_were_made": "The learned potential PET-OMat-S 1.0 cooled 4 melts of about 100 atoms (starting temperature 3300 to 3900 K) at 92 to 110 K/ps, with its pressure corrected to DFT's, to 45% of their starting temperature, and then to 300 K in a few ps. VASP, in r²SCAN at one k-point, with collinear spin from a ferromagnetic start, then relaxed each glass's atoms and volume at 0 K. So fast a quench leaves more disorder than a real glass has, and the composition may really crystallise or unmix.", "cell": "Number 1 of 3. One cell's values scatter about the glass's.", "atoms_in_the_cell": {"B": 22, "Co": 66, "W": 12}, "structure": {"method": "A learned potential's quench, relaxed in r²SCAN by VASP.", "cubic_cell_side_angstrom": 10.079, "positions_angstrom": {"B": [[4.26, 1.86, 6.28], [1.49, 8.82, 7.24], [5.78, 2.78, 2.26], [1.8, 7.19, 0.82], [9.44, 2.64, 8.44], [9.37, 2.89, 2.2], [8.24, 8.33, 6.08], [7.06, 0.21, 0.78], [8.79, 2.13, 5.16], [4.65, 8.22, 6.22], [2.42, 1.43, 9.01], [3.94, 6.52, 3.13], [5.1, 5.27, 6.32], [5.98, 7.69, 1.74], [1.79, 2.87, 5.08], [7.75, 5.71, 4.73], [6.94, 5.62, 9.72], [1.92, 6.82, 5.67], [7.52, 7.25, 7.56], [1.31, 0.61, 0.24], [1.66, 9.6, 3.86], [5.78, 0.03, 9.39]], "Co": [[6.83, 1.53, 5.37], [4.95, 0.11, 5.46], [9.97, 2.25, 0.28], [0.2, 5.98, 4.57], [3.18, 6.16, 9.48], [0.39, 6.44, 2.28], [4.11, 1.63, 2.16], [7.23, 9.37, 4.67], [8.73, 4.97, 3.0], [3.45, 9.74, 3.0], [8.75, 0.35, 6.32], [2.78, 8.87, 5.41], [6.25, 4.4, 4.93], [3.97, 2.58, 8.73], [3.32, 0.17, 0.36], [0.86, 5.74, 9.92], [8.73, 0.96, 3.45], [6.4, 6.2, 3.2], [3.38, 4.85, 7.55], [1.76, 8.51, 9.34], [0.31, 8.31, 5.58], [6.47, 6.98, 5.68], [3.1, 7.48, 7.39], [9.7, 7.66, 0.5], [5.27, 6.23, 0.66], [5.32, 9.57, 1.34], [3.68, 7.88, 1.49], [2.23, 5.2, 4.01], [6.65, 4.3, 1.36], [5.49, 4.38, 9.06], [8.95, 6.44, 6.39], [3.95, 6.46, 5.23], [7.86, 2.69, 7.04], [0.12, 2.6, 6.51], [5.46, 3.41, 6.94], [8.65, 6.23, 8.97], [7.5, 3.01, 3.51], [7.78, 2.1, 1.32], [7.62, 3.48, 9.24], [2.1, 7.54, 3.59], [5.75, 1.38, 7.74], [2.32, 2.38, 0.66], [8.72, 4.22, 5.45], [0.94, 4.09, 1.8], [7.17, 5.05, 7.25], [2.42, 2.33, 6.93], [3.66, 3.85, 5.38], [6.35, 0.82, 2.96], [4.42, 8.49, 9.32], [0.14, 3.13, 4.01], [9.04, 4.54, 0.64], [0.75, 0.75, 5.21], [5.04, 2.41, 4.21], [9.87, 9.01, 3.23], [2.76, 5.69, 1.76], [1.54, 9.0, 1.65], [9.51, 4.54, 7.74], [4.65, 4.64, 3.12], [0.97, 6.53, 7.59], [1.36, 4.61, 6.16], [7.56, 8.85, 2.32], [2.97, 1.28, 4.68], [8.46, 7.4, 4.04], [5.7, 1.91, 0.23], [7.84, 6.49, 1.36], [2.69, 3.14, 3.13]], "W": [[1.1, 1.28, 2.5], [0.59, 0.7, 8.13], [1.5, 3.67, 8.85], [4.08, 3.9, 0.84], [9.33, 8.54, 8.1], [7.95, 0.93, 8.91], [3.45, 10.06, 7.59], [5.35, 6.67, 8.04], [5.15, 8.3, 3.81], [6.48, 9.2, 7.26], [7.07, 8.21, 9.76], [9.33, 9.95, 0.79]]}}, "density": {"method": "The volume that VASP's r²SCAN gave after the learned potential's quench.", "known_error": "Against 31 measured amorphous metals it was 3% high on average, and its root-mean-square error in a change was 9%.", "g_per_cm3": 10.3}}